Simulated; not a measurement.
{"fragment": "SiClI", "formula": "SiClI", "face": "CoSi₂(110)", "about": "Part of a network of reactions for the thermal atomic layer deposition of CoSi2 on itself. The slab was cut from the crystal at rev-vdW-DF2's lattice (a = 5.349 Å), and is 7.6 Å thick, with its lowest 60% of atoms held and Co and Si outermost. In rev-vdW-DF2 its surface energy is 16% above that of the lowest face that was tried, (111), at chemical potentials midway between those of the film's equilibria with its two neighbouring solids. In rev-vdW-DF2's tests of this slab with Cl, CO and an adatom, a finer k-mesh than the energies' moved an energy of adsorption by up to 0.03 eV (1.8%), a wider cell (where the site was the same) by 0.02 eV (1.3%), and more held layers by 0.03 eV (1.8%), where the percentages are of those energies' mean size.", "method": "Plane-wave PAW DFT. rev-vdW-DF2 made the structures and vibrations, from starts that learned potentials proposed, and r²SCAN+rVV10, optB88-vdW and RPBE are single points on those structures. optB88-vdW is close kin to rev-vdW-DF2, so their agreement shows little, and RPBE has no dispersion, so it binds large fragments too weakly. A star marks what is adsorbed. Each fragment is alone in its cell on a clean face, where a film that grows is crowded and rough. Energies are electronic, with no zero-point energy unless they say so. The slab is Co30Si60, with its lowest 54 atoms held, in a cell of 1.21 nm² by 25 Å, with a dipole correction. Its k-mesh is 2×2 shifted for structures and 3×3 shifted for energies, which are extrapolated from a Gaussian smearing of 0.2 eV. Each energy had a search for lower electronic states. rev-vdW-DF2's also tested for a magnet, and the other methods have spin only where it found one. Free molecules and solids were relaxed in rev-vdW-DF2 too, in cells and meshes of their own, and each method has one cutoff for them and the slab. Atoms count as bonded within 1.22 times the sum of their covalent radii plus 0.1 Å, and hollows of different stacking aren't told apart. Wavenumbers are with the slab held still, so by the reduced mass the stretch of a bond to one of its atoms is too low, by up to about half where that atom is much the lighter.", "search": "The learned potential PET-MAD relaxed 112 starts, which were made by docking it at random sites. It then tried 64 changes to the lowest. Another learned potential relaxed 144 more starts. DFT relaxed 3 of the proposed structures.", "known_errors": ["Against 9 binding energies of H, O and small molecules on Ru, Rh and Ir, derived from measurements, the mean absolute error was 0.33 eV (29% of the mean size) in rev-vdW-DF2, 0.49 (43%) in r²SCAN+rVV10, 0.33 (29%) in optB88-vdW and 0.29 (25%) in RPBE. In rev-vdW-DF2, all of them were too strong. RPBE's error is mostly that of NH₃ and two alkanes, which it binds too weakly or not at all. In rev-vdW-DF2, 7 differences between them of over 0.2 eV (0.61 on average) were 25% off, and 100% had the right sign. So rev-vdW-DF2 missed our pass mark (0.2 eV and 25%, with differences under 50% off and 85% right in sign). Trends between faces are barely tested. No measured case had a halogen, a precursor or a large ligand, or was on Mo or a compound.", "A random 75 early fragments were searched again, about three times as hard and from another seed. In rev-vdW-DF2 that found a state over 0.1 eV lower (3% of a mean formation energy) in 6 of them, by at most 0.8 eV. The larger ones among them had had about 50 to 65 starts on PET-MAD, where later ones have 112."], "first_starts_that_became_something_else_on_PET-MAD": {"SiCl* + I*": 28, "Cl* + I* + Si*": 9, "SiI* + Cl*": 6}, "formation_energy_eV": {"reaction": "HCl(g) + SiH4(g) + HI(g) → SiClI* + 3 H2(g)", "rev-vdW-DF2": -2.62, "r²SCAN+rVV10": -2.79, "optB88-vdW": -2.6, "RPBE": -1.75, "range": "1.04 eV, 43% of their mean size (0.19 eV without RPBE)", "signs": "agree"}, "in_rev-vdW-DF2": {"bonded": "Si to 1 Co and 1 Si; I to 1 Co", "bonds_to_the_slab_Å": {"Si2–Co(s)": [2.19], "Si2–Si(s)": [2.41], "I3–Co(s)": [2.67]}, "own_bonds_Å": {"Cl1–Si2": 2.07, "Si2–I3": 2.66}, "bader_charge_e": 0.05, "bader_charges_e": {"Cl1": -0.72, "Si2": 1.05, "I3": -0.27}, "work_function_eV": {"clean": 5.09, "with_it": 4.99}, "d_band_centre_of_the_bonded_atoms_when_clean_eV": -1.17, "largest_move_of_a_slab_atom_Å": 0.15, "wavenumbers_cm-1": "33 45 57 92 97 154 194 280 539", "poses_and_their_eV_above_it_on_the_structures_mesh": [["Si to 1 Co and 1 Si; I to 1 Co", 0.0], ["Si to 1 Co and 2 Si; I to 1 Co", 0.04]], "structure_Å": "Cl1 0.00 0.00 3.53; Si2 0.86 1.04 1.95; I3 0.76 3.59 2.71; Co(s) 1.86 0.50 0.08; Si(s) -0.18 1.88 -0.05; Co(s) 0.61 4.07 0.09"}, "run_times": ["a search for a fragment's poses with the learned potential PET-MAD (93 atoms): 725 s on 16 vCPUs (AMD EPYC).", "relaxations with a learned potential, and not DFT (93 atoms): 14 s on one shared H100.", "rev-vdW-DF2 relaxation of a slab, 4 runs (90 to 93 atoms): 25 to 343 s each on 16 vCPUs (AMD EPYC, Intel Xeon).", "rev-vdW-DF2 single point on a slab, with a search for lower electronic states, 4 runs (90 to 93 atoms): 59 to 470 s each on 16 vCPUs (AMD EPYC, Intel Xeon).", "r²SCAN+rVV10 single point on a slab, with a search for lower electronic states, 2 runs (90 to 93 atoms): 132 to 278 s each on 16 vCPUs (AMD EPYC, Intel Xeon).", "optB88-vdW single point on a slab, with a search for lower electronic states, 2 runs (90 to 93 atoms): 154 to 237 s each on 16 vCPUs (Intel Xeon).", "RPBE single point on a slab, with a search for lower electronic states, 2 runs (90 to 93 atoms): 38 to 51 s each on 16 vCPUs (AMD EPYC).", "rev-vdW-DF2 force constants of an adsorbate by finite differences in the DFT code (93 atoms): 244 s on 16 vCPUs (AMD EPYC)."]}